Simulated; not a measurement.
{"formula": "Zr2IrAl8", "space_group": "P4/mmm", "property": "electric field gradients and quadrupole couplings", "method": {"name": "r²SCAN", "program": "dft", "known_error": "These runs use's own PAW data, which differ from the ground state's."}, "notes": ["The gradients are for atoms at rest. Vzz is the tensor's principal value of largest size. A coupling is the size of eQVzz/h, for the isotope's tabulated quadrupole moment Q (Stone, IAEA, INDC(NDS)-0833, 2021). A site's number counts its element's sites in the structure's order.", "Spin–orbit coupling is left out, which can move the gradients at and beside Ir. In our tests it moved some heavy elements' by next to nothing, and Bi's in Bi₂Se₃ by over half."], "caution": "Some of these results are doubtful; see the notes after them.", "values": {"sites": {"Zr": {"Vzz_1e21_V_per_m2": -1.3, "asymmetry": 0.0, "isotope": "91Zr", "quadrupole_coupling_size_MHz": 5.54, "highest_NQR_line_MHz": 1.66}, "Ir": {"Vzz_1e21_V_per_m2": 12.5, "asymmetry": 0.0, "Vzz_axis": "along c", "isotope": "191Ir", "quadrupole_coupling_size_MHz": 246, "highest_NQR_line_MHz": 123}, "Al1": {"Vzz_1e21_V_per_m2": 2.71, "asymmetry": 0.15, "isotope": "27Al", "quadrupole_coupling_size_MHz": 9.6, "highest_NQR_line_MHz": 2.87}, "Al2": {"Vzz_1e21_V_per_m2": 1.64, "asymmetry": 0.0, "isotope": "27Al", "quadrupole_coupling_size_MHz": 5.82, "highest_NQR_line_MHz": 1.75}, "Al3": {"Vzz_1e21_V_per_m2": 4.42, "asymmetry": 0.58, "isotope": "27Al", "quadrupole_coupling_size_MHz": 15.7, "highest_NQR_line_MHz": 4.45}}}, "structure": {"cell": {"a": 4.159, "c": 10.845}, "sites": [["Zr", "2g", 0, 0, 0.3138], ["Ir", "1a", 0, 0, 0], ["Al", "2e", 0, 0.5, 0.5], ["Al", "2h", 0.5, 0.5, 0.3102], ["Al", "4i", 0, 0.5, 0.1259]], "relaxed_in": "r²SCAN", "starting_structure": "a calculated one from the Alexandria database"}, "ground_state": {"method": "r²SCAN", "program": "dft", "energy_above_hull_meV_per_atom": 19, "magnetic_order": "none"}, "notes_on_the_results": {"notes": ["By Löwdin's projections in the DFT code, Ir's d orbitals hold 8.27 electrons, and dxy + dx²−y² − (dxz + dyz)/2 − dz² is +0.04, with z along the axis of Vzz. These counts move charge from anions to cations, so they compare only between sites with like neighbours, and to about 0.03 electron. A positive imbalance makes Vzz more positive, but uneven p orbitals, which aren't counted, often outweigh it.", "The gradient at Ir is less sure than the known error says.", "At Zr, Al1, Al2 and Al3, a coarser mesh of k-points may change the gradient by up to a quarter, or by 0.04 × 10²¹ V/m² where it is small."]}, "run_times": {"this_property": ["r²SCAN single point with electric field gradients (11 atoms, 968 k-points): 18 s on 4 vCPUs (Intel Xeon).", "r²SCAN single point with electric field gradients on a coarser k-mesh as a check (11 atoms, 486 k-points): 8 s on 4 vCPUs (AMD EPYC).", "r²SCAN single point (11 atoms, 486 k-points): 15 s on 4 vCPUs (AMD EPYC).", "Together these used 2.7 vCPU-minutes."]}}